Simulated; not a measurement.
{"series": "HBr splitting across Si–CH₃ in amorphous films", "what_changes": "the film", "about": "These values are gathered from the members' own records, and the series may have further members that aren't given here. A pair of members is compared in the methods that have both. The methods disagree on it if two put it in opposite orders, each by more than any stated margin, and it's otherwise too close to tell if one is within that margin. Signs are counted likewise. A percentage is null where the mean size is within the margin. Agreement between methods doesn't show that they're right.", "quantities": [{"quantity": "the lowest top over the free gas, in eV", "methods_and_checks": ["Plane-wave PAW DFT in VASP 6.6.1, at Γ, in periodic amorphous cells with no surface, which a learned potential quenched or annealed and DFT relaxed. The learned potential PET-MAD searched the bonds, and r²SCAN+rVV10 repeated a few. The other methods are single points at its structures. A molecule H–Y splits across a bond M–X, to give M–Y and X–H. It reacts, with no second one to help it, and energies have no zero-point term. A top is a path's highest saddle, and its barrier counts from the lowest minimum found before it, inside the film. A lowest value is among the few bonds that DFT repeated, and a typical one is a mean over about three near the potential's median. Energies over the free gas include the strain of making room in a cell of fixed volume, which a surface would spare, and which can outweigh the bonds' own energies in a dense film or for a large molecule. At a metal, Y usually ends among several cations, of which M is only one and needn't be the nearest, so a film's different bonds can give much the same products. In a silicate X may have no second Si, so that the reaction there cuts no bridge between two Si. These reactions missed our thin check against measurements: the lowest energies of reaction were about 1.1 eV (530%) too low, the measured ones lay between our lowest and typical ones, and one of three orders was wrong. In small molecules all four functionals put such tops about 0.2 eV (15%) under CCSD(T)'s, so their agreement doesn't bound the error. A typical value is also unsure by about 0.2 eV (11 to 27%), from the choice of bonds. In films with a metal, a harder search moved values by up to 0.4 eV (about half their size), and a large molecule's typical ones by far more."], "members": [{"member": "hydrogenated amorphous silicon carbide (SiC:H) with 42% H", "note": "The path's stretches weren't all joined by saddles' own descents, so it may have a further hump.", "r²SCAN+rVV10": 0.75, "r²SCAN": 1.09, "rev-vdW-DF2": 0.77, "PBE0-D3(BJ)": 0.7}, {"member": "hydrogenated amorphous silicon carbonitride (SiCN:H) with 39% H", "note": "The path's stretches weren't all joined by saddles' own descents, so it may have a further hump.", "r²SCAN+rVV10": 0.42, "r²SCAN": 0.74, "rev-vdW-DF2": 0.43, "PBE0-D3(BJ)": 0.47}, {"member": "organosilicate glass (SiCOH) with one methyl group to each Si", "r²SCAN+rVV10": 0.98, "r²SCAN": 1.28, "rev-vdW-DF2": 1.0, "PBE0-D3(BJ)": 1.04}, {"member": "organosilicate glass (SiCOH) with one methyl group to three Si", "r²SCAN+rVV10": 1.31, "r²SCAN": 1.55, "rev-vdW-DF2": 1.3, "PBE0-D3(BJ)": 1.37}, {"member": "organosilicate glass (SiCOH) with two methyl groups to three Si", "r²SCAN+rVV10": 1.18, "r²SCAN": 1.47, "rev-vdW-DF2": 1.21, "PBE0-D3(BJ)": 1.23}, {"member": "porous organosilicate glass (SiCOH) with two methyl groups to three Si", "r²SCAN+rVV10": 1.24, "r²SCAN": 1.45, "rev-vdW-DF2": 1.26, "PBE0-D3(BJ)": 1.28}], "agreement": {"margin": 0.1, "all methods": {"on_each_member's_sign": {"agree": 6, "disagree": 0}, "on_each_pair's_order": {"agree": 12, "disagree": 0, "too_close_to_tell": 3}}, "r²SCAN against r²SCAN+rVV10": {"on_each_member's_sign": {"agree": 6, "disagree": 0}, "on_each_pair's_order": {"agree": 12, "disagree": 0, "too_close_to_tell": 3}, "mean_difference": 0.283, "mean_absolute_difference_as_percent_of_the_mean_size": 28.9, "mean_absolute_difference_in_changes_between_members_as_percent_of_their_mean_size": 14.7}, "rev-vdW-DF2 against r²SCAN+rVV10": {"on_each_member's_sign": {"agree": 6, "disagree": 0}, "on_each_pair's_order": {"agree": 12, "disagree": 0, "too_close_to_tell": 3}, "mean_difference": 0.015, "mean_absolute_difference_as_percent_of_the_mean_size": 1.9, "mean_absolute_difference_in_changes_between_members_as_percent_of_their_mean_size": 3.8}, "PBE0-D3(BJ) against r²SCAN+rVV10": {"on_each_member's_sign": {"agree": 6, "disagree": 0}, "on_each_pair's_order": {"agree": 13, "disagree": 0, "too_close_to_tell": 2}, "mean_difference": 0.035, "mean_absolute_difference_as_percent_of_the_mean_size": 5.3, "mean_absolute_difference_in_changes_between_members_as_percent_of_their_mean_size": 10.0}}}, {"quantity": "the barrier at the bond with the lowest top, in eV", "methods_and_checks": ["Plane-wave PAW DFT in VASP 6.6.1, at Γ, in periodic amorphous cells with no surface, which a learned potential quenched or annealed and DFT relaxed. The learned potential PET-MAD searched the bonds, and r²SCAN+rVV10 repeated a few. The other methods are single points at its structures. A molecule H–Y splits across a bond M–X, to give M–Y and X–H. It reacts, with no second one to help it, and energies have no zero-point term. A top is a path's highest saddle, and its barrier counts from the lowest minimum found before it, inside the film. A lowest value is among the few bonds that DFT repeated, and a typical one is a mean over about three near the potential's median. Energies over the free gas include the strain of making room in a cell of fixed volume, which a surface would spare, and which can outweigh the bonds' own energies in a dense film or for a large molecule. At a metal, Y usually ends among several cations, of which M is only one and needn't be the nearest, so a film's different bonds can give much the same products. In a silicate X may have no second Si, so that the reaction there cuts no bridge between two Si. These reactions missed our thin check against measurements: the lowest energies of reaction were about 1.1 eV (530%) too low, the measured ones lay between our lowest and typical ones, and one of three orders was wrong. In small molecules all four functionals put such tops about 0.2 eV (15%) under CCSD(T)'s, so their agreement doesn't bound the error. A typical value is also unsure by about 0.2 eV (11 to 27%), from the choice of bonds. In films with a metal, a harder search moved values by up to 0.4 eV (about half their size), and a large molecule's typical ones by far more."], "members": [{"member": "hydrogenated amorphous silicon carbide (SiC:H) with 42% H", "note": "The path's stretches weren't all joined by saddles' own descents, so it may have a further hump.", "r²SCAN+rVV10": 0.76, "r²SCAN": 0.77, "rev-vdW-DF2": 0.73, "PBE0-D3(BJ)": 0.82}, {"member": "hydrogenated amorphous silicon carbonitride (SiCN:H) with 39% H", "note": "The path's stretches weren't all joined by saddles' own descents, so it may have a further hump.", "r²SCAN+rVV10": 0.68, "r²SCAN": 0.69, "rev-vdW-DF2": 0.68, "PBE0-D3(BJ)": 0.77}, {"member": "organosilicate glass (SiCOH) with one methyl group to each Si", "r²SCAN+rVV10": 1.31, "r²SCAN": 1.32, "rev-vdW-DF2": 1.31, "PBE0-D3(BJ)": 1.38}, {"member": "organosilicate glass (SiCOH) with one methyl group to three Si", "r²SCAN+rVV10": 1.71, "r²SCAN": 1.7, "rev-vdW-DF2": 1.67, "PBE0-D3(BJ)": 1.78}, {"member": "organosilicate glass (SiCOH) with two methyl groups to three Si", "r²SCAN+rVV10": 1.53, "r²SCAN": 1.56, "rev-vdW-DF2": 1.51, "PBE0-D3(BJ)": 1.59}, {"member": "porous organosilicate glass (SiCOH) with two methyl groups to three Si", "r²SCAN+rVV10": 1.66, "r²SCAN": 1.67, "rev-vdW-DF2": 1.69, "PBE0-D3(BJ)": 1.73}], "agreement": {"margin": 0.1, "all methods": {"on_each_member's_sign": {"agree": 6, "disagree": 0}, "on_each_pair's_order": {"agree": 13, "disagree": 0, "too_close_to_tell": 2}}, "r²SCAN against r²SCAN+rVV10": {"on_each_member's_sign": {"agree": 6, "disagree": 0}, "on_each_pair's_order": {"agree": 13, "disagree": 0, "too_close_to_tell": 2}, "mean_difference": 0.01, "mean_absolute_difference_as_percent_of_the_mean_size": 1.0, "mean_absolute_difference_in_changes_between_members_as_percent_of_their_mean_size": 2.5}, "rev-vdW-DF2 against r²SCAN+rVV10": {"on_each_member's_sign": {"agree": 6, "disagree": 0}, "on_each_pair's_order": {"agree": 13, "disagree": 0, "too_close_to_tell": 2}, "mean_difference": -0.01, "mean_absolute_difference_as_percent_of_the_mean_size": 1.6, "mean_absolute_difference_in_changes_between_members_as_percent_of_their_mean_size": 5.7}, "PBE0-D3(BJ) against r²SCAN+rVV10": {"on_each_member's_sign": {"agree": 6, "disagree": 0}, "on_each_pair's_order": {"agree": 13, "disagree": 0, "too_close_to_tell": 2}, "mean_difference": 0.07, "mean_absolute_difference_as_percent_of_the_mean_size": 5.5, "mean_absolute_difference_in_changes_between_members_as_percent_of_their_mean_size": 2.2}}}, {"quantity": "the lowest energy of reaction, in eV", "methods_and_checks": ["Plane-wave PAW DFT in VASP 6.6.1, at Γ, in periodic amorphous cells with no surface, which a learned potential quenched or annealed and DFT relaxed. The learned potential PET-MAD searched the bonds, and r²SCAN+rVV10 repeated a few. The other methods are single points at its structures. A molecule H–Y splits across a bond M–X, to give M–Y and X–H. It reacts, with no second one to help it, and energies have no zero-point term. A top is a path's highest saddle, and its barrier counts from the lowest minimum found before it, inside the film. A lowest value is among the few bonds that DFT repeated, and a typical one is a mean over about three near the potential's median. Energies over the free gas include the strain of making room in a cell of fixed volume, which a surface would spare, and which can outweigh the bonds' own energies in a dense film or for a large molecule. At a metal, Y usually ends among several cations, of which M is only one and needn't be the nearest, so a film's different bonds can give much the same products. In a silicate X may have no second Si, so that the reaction there cuts no bridge between two Si. These reactions missed our thin check against measurements: the lowest energies of reaction were about 1.1 eV (530%) too low, the measured ones lay between our lowest and typical ones, and one of three orders was wrong. In small molecules all four functionals put such tops about 0.2 eV (15%) under CCSD(T)'s, so their agreement doesn't bound the error. A typical value is also unsure by about 0.2 eV (11 to 27%), from the choice of bonds. In films with a metal, a harder search moved values by up to 0.4 eV (about half their size), and a large molecule's typical ones by far more."], "members": [{"member": "hydrogenated amorphous silicon carbide (SiC:H) with 42% H", "r²SCAN+rVV10": -1.34, "r²SCAN": -1.3, "rev-vdW-DF2": -1.31, "PBE0-D3(BJ)": -1.37}, {"member": "hydrogenated amorphous silicon carbonitride (SiCN:H) with 39% H", "r²SCAN+rVV10": -1.37, "r²SCAN": -1.33, "rev-vdW-DF2": -1.31, "PBE0-D3(BJ)": -1.39}, {"member": "organosilicate glass (SiCOH) with one methyl group to each Si", "r²SCAN+rVV10": -1.2, "r²SCAN": -1.17, "rev-vdW-DF2": -1.15, "PBE0-D3(BJ)": -1.19}, {"member": "organosilicate glass (SiCOH) with one methyl group to three Si", "r²SCAN+rVV10": -1.01, "r²SCAN": -0.97, "rev-vdW-DF2": -0.94, "PBE0-D3(BJ)": -0.99}, {"member": "organosilicate glass (SiCOH) with two methyl groups to three Si", "r²SCAN+rVV10": -1.1, "r²SCAN": -1.07, "rev-vdW-DF2": -1.04, "PBE0-D3(BJ)": -1.09}, {"member": "porous organosilicate glass (SiCOH) with two methyl groups to three Si", "r²SCAN+rVV10": -1.05, "r²SCAN": -1.04, "rev-vdW-DF2": -0.99, "PBE0-D3(BJ)": -1.04}], "agreement": {"margin": 0.1, "all methods": {"on_each_member's_sign": {"agree": 6, "disagree": 0}, "on_each_pair's_order": {"agree": 10, "disagree": 0, "too_close_to_tell": 5}}, "r²SCAN against r²SCAN+rVV10": {"on_each_member's_sign": {"agree": 6, "disagree": 0}, "on_each_pair's_order": {"agree": 10, "disagree": 0, "too_close_to_tell": 5}, "mean_difference": 0.0317, "mean_absolute_difference_as_percent_of_the_mean_size": 2.7, "mean_absolute_difference_in_changes_between_members_as_percent_of_their_mean_size": 6.9}, "rev-vdW-DF2 against r²SCAN+rVV10": {"on_each_member's_sign": {"agree": 6, "disagree": 0}, "on_each_pair's_order": {"agree": 10, "disagree": 0, "too_close_to_tell": 5}, "mean_difference": 0.055, "mean_absolute_difference_as_percent_of_the_mean_size": 4.7, "mean_absolute_difference_in_changes_between_members_as_percent_of_their_mean_size": 8.3}, "PBE0-D3(BJ) against r²SCAN+rVV10": {"on_each_member's_sign": {"agree": 6, "disagree": 0}, "on_each_pair's_order": {"agree": 10, "disagree": 0, "too_close_to_tell": 5}, "mean_difference": 0.0, "mean_absolute_difference_as_percent_of_the_mean_size": 1.4, "mean_absolute_difference_in_changes_between_members_as_percent_of_their_mean_size": 12.3}}}, {"quantity": "a typical top over the free gas, in eV", "methods_and_checks": ["Plane-wave PAW DFT in VASP 6.6.1, at Γ, in periodic amorphous cells with no surface, which a learned potential quenched or annealed and DFT relaxed. The learned potential PET-MAD searched the bonds, and r²SCAN+rVV10 repeated a few. The other methods are single points at its structures. A molecule H–Y splits across a bond M–X, to give M–Y and X–H. It reacts, with no second one to help it, and energies have no zero-point term. A top is a path's highest saddle, and its barrier counts from the lowest minimum found before it, inside the film. A lowest value is among the few bonds that DFT repeated, and a typical one is a mean over about three near the potential's median. Energies over the free gas include the strain of making room in a cell of fixed volume, which a surface would spare, and which can outweigh the bonds' own energies in a dense film or for a large molecule. At a metal, Y usually ends among several cations, of which M is only one and needn't be the nearest, so a film's different bonds can give much the same products. In a silicate X may have no second Si, so that the reaction there cuts no bridge between two Si. These reactions missed our thin check against measurements: the lowest energies of reaction were about 1.1 eV (530%) too low, the measured ones lay between our lowest and typical ones, and one of three orders was wrong. In small molecules all four functionals put such tops about 0.2 eV (15%) under CCSD(T)'s, so their agreement doesn't bound the error. A typical value is also unsure by about 0.2 eV (11 to 27%), from the choice of bonds. In films with a metal, a harder search moved values by up to 0.4 eV (about half their size), and a large molecule's typical ones by far more."], "members": [{"member": "hydrogenated amorphous silicon carbide (SiC:H) with 42% H", "note": "It's over 3 bonds.", "r²SCAN+rVV10": 1.53, "r²SCAN": 1.89, "rev-vdW-DF2": 1.48, "PBE0-D3(BJ)": 1.43}, {"member": "hydrogenated amorphous silicon carbonitride (SiCN:H) with 39% H", "note": "It's over 3 bonds. A doubt at one of them: The path's stretches weren't all joined by saddles' own descents, so it may have a further hump.", "r²SCAN+rVV10": 0.98, "r²SCAN": 1.32, "rev-vdW-DF2": 0.95, "PBE0-D3(BJ)": 1.0}, {"member": "organosilicate glass (SiCOH) with one methyl group to each Si", "note": "It's over 3 bonds.", "r²SCAN+rVV10": 1.53, "r²SCAN": 1.8, "rev-vdW-DF2": 1.56, "PBE0-D3(BJ)": 1.58}, {"member": "organosilicate glass (SiCOH) with one methyl group to three Si", "note": "It's over 3 bonds.", "r²SCAN+rVV10": 1.7, "r²SCAN": 1.99, "rev-vdW-DF2": 1.73, "PBE0-D3(BJ)": 1.78}, {"member": "organosilicate glass (SiCOH) with two methyl groups to three Si", "note": "It's over 3 bonds. A doubt at one of them: The path's stretches weren't all joined by saddles' own descents, so it may have a further hump.", "r²SCAN+rVV10": 1.44, "r²SCAN": 1.74, "rev-vdW-DF2": 1.5, "PBE0-D3(BJ)": 1.51}, {"member": "porous organosilicate glass (SiCOH) with two methyl groups to three Si", "note": "It's over 3 bonds.", "r²SCAN+rVV10": 1.5, "r²SCAN": 1.74, "rev-vdW-DF2": 1.53, "PBE0-D3(BJ)": 1.57}], "agreement": {"margin": 0.1, "all methods": {"on_each_member's_sign": {"agree": 6, "disagree": 0}, "on_each_pair's_order": {"agree": 8, "disagree": 1, "too_close_to_tell": 6}}, "r²SCAN against r²SCAN+rVV10": {"on_each_member's_sign": {"agree": 6, "disagree": 0}, "on_each_pair's_order": {"agree": 8, "disagree": 0, "too_close_to_tell": 7}, "mean_difference": 0.3, "mean_absolute_difference_as_percent_of_the_mean_size": 20.7, "mean_absolute_difference_in_changes_between_members_as_percent_of_their_mean_size": 21.0}, "rev-vdW-DF2 against r²SCAN+rVV10": {"on_each_member's_sign": {"agree": 6, "disagree": 0}, "on_each_pair's_order": {"agree": 9, "disagree": 0, "too_close_to_tell": 6}, "mean_difference": 0.0117, "mean_absolute_difference_as_percent_of_the_mean_size": 2.6, "mean_absolute_difference_in_changes_between_members_as_percent_of_their_mean_size": 18.7}, "PBE0-D3(BJ) against r²SCAN+rVV10": {"on_each_member's_sign": {"agree": 6, "disagree": 0}, "on_each_pair's_order": {"agree": 9, "disagree": 0, "too_close_to_tell": 6}, "mean_difference": 0.0317, "mean_absolute_difference_as_percent_of_the_mean_size": 4.5, "mean_absolute_difference_in_changes_between_members_as_percent_of_their_mean_size": 27.4}}}, {"quantity": "a typical barrier, in eV", "methods_and_checks": ["Plane-wave PAW DFT in VASP 6.6.1, at Γ, in periodic amorphous cells with no surface, which a learned potential quenched or annealed and DFT relaxed. The learned potential PET-MAD searched the bonds, and r²SCAN+rVV10 repeated a few. The other methods are single points at its structures. A molecule H–Y splits across a bond M–X, to give M–Y and X–H. It reacts, with no second one to help it, and energies have no zero-point term. A top is a path's highest saddle, and its barrier counts from the lowest minimum found before it, inside the film. A lowest value is among the few bonds that DFT repeated, and a typical one is a mean over about three near the potential's median. Energies over the free gas include the strain of making room in a cell of fixed volume, which a surface would spare, and which can outweigh the bonds' own energies in a dense film or for a large molecule. At a metal, Y usually ends among several cations, of which M is only one and needn't be the nearest, so a film's different bonds can give much the same products. In a silicate X may have no second Si, so that the reaction there cuts no bridge between two Si. These reactions missed our thin check against measurements: the lowest energies of reaction were about 1.1 eV (530%) too low, the measured ones lay between our lowest and typical ones, and one of three orders was wrong. In small molecules all four functionals put such tops about 0.2 eV (15%) under CCSD(T)'s, so their agreement doesn't bound the error. A typical value is also unsure by about 0.2 eV (11 to 27%), from the choice of bonds. In films with a metal, a harder search moved values by up to 0.4 eV (about half their size), and a large molecule's typical ones by far more."], "members": [{"member": "hydrogenated amorphous silicon carbide (SiC:H) with 42% H", "note": "It's over 3 bonds.", "r²SCAN+rVV10": 1.42, "r²SCAN": 1.44, "rev-vdW-DF2": 1.34, "PBE0-D3(BJ)": 1.43}, {"member": "hydrogenated amorphous silicon carbonitride (SiCN:H) with 39% H", "note": "It's over 3 bonds. A doubt at one of them: The path's stretches weren't all joined by saddles' own descents, so it may have a further hump.", "r²SCAN+rVV10": 1.18, "r²SCAN": 1.19, "rev-vdW-DF2": 1.11, "PBE0-D3(BJ)": 1.26}, {"member": "organosilicate glass (SiCOH) with one methyl group to each Si", "note": "It's over 3 bonds.", "r²SCAN+rVV10": 1.77, "r²SCAN": 1.77, "rev-vdW-DF2": 1.78, "PBE0-D3(BJ)": 1.83}, {"member": "organosilicate glass (SiCOH) with one methyl group to three Si", "note": "It's over 3 bonds.", "r²SCAN+rVV10": 1.8, "r²SCAN": 1.81, "rev-vdW-DF2": 1.79, "PBE0-D3(BJ)": 1.87}, {"member": "organosilicate glass (SiCOH) with two methyl groups to three Si", "note": "It's over 3 bonds. A doubt at one of them: The path's stretches weren't all joined by saddles' own descents, so it may have a further hump.", "r²SCAN+rVV10": 1.84, "r²SCAN": 1.87, "rev-vdW-DF2": 1.86, "PBE0-D3(BJ)": 1.91}, {"member": "porous organosilicate glass (SiCOH) with two methyl groups to three Si", "note": "It's over 3 bonds.", "r²SCAN+rVV10": 1.87, "r²SCAN": 1.94, "rev-vdW-DF2": 1.9, "PBE0-D3(BJ)": 1.96}], "agreement": {"margin": 0.1, "all methods": {"on_each_member's_sign": {"agree": 6, "disagree": 0}, "on_each_pair's_order": {"agree": 9, "disagree": 0, "too_close_to_tell": 6}}, "r²SCAN against r²SCAN+rVV10": {"on_each_member's_sign": {"agree": 6, "disagree": 0}, "on_each_pair's_order": {"agree": 9, "disagree": 0, "too_close_to_tell": 6}, "mean_difference": 0.0233, "mean_absolute_difference_as_percent_of_the_mean_size": 1.4, "mean_absolute_difference_in_changes_between_members_as_percent_of_their_mean_size": 8.9}, "rev-vdW-DF2 against r²SCAN+rVV10": {"on_each_member's_sign": {"agree": 6, "disagree": 0}, "on_each_pair's_order": {"agree": 9, "disagree": 0, "too_close_to_tell": 6}, "mean_difference": -0.0167, "mean_absolute_difference_as_percent_of_the_mean_size": 2.2, "mean_absolute_difference_in_changes_between_members_as_percent_of_their_mean_size": 17.7}, "PBE0-D3(BJ) against r²SCAN+rVV10": {"on_each_member's_sign": {"agree": 6, "disagree": 0}, "on_each_pair's_order": {"agree": 9, "disagree": 0, "too_close_to_tell": 6}, "mean_difference": 0.0633, "mean_absolute_difference_as_percent_of_the_mean_size": 3.8, "mean_absolute_difference_in_changes_between_members_as_percent_of_their_mean_size": 9.7}}}, {"quantity": "a typical energy of reaction, in eV", "methods_and_checks": ["Plane-wave PAW DFT in VASP 6.6.1, at Γ, in periodic amorphous cells with no surface, which a learned potential quenched or annealed and DFT relaxed. The learned potential PET-MAD searched the bonds, and r²SCAN+rVV10 repeated a few. The other methods are single points at its structures. A molecule H–Y splits across a bond M–X, to give M–Y and X–H. It reacts, with no second one to help it, and energies have no zero-point term. A top is a path's highest saddle, and its barrier counts from the lowest minimum found before it, inside the film. A lowest value is among the few bonds that DFT repeated, and a typical one is a mean over about three near the potential's median. Energies over the free gas include the strain of making room in a cell of fixed volume, which a surface would spare, and which can outweigh the bonds' own energies in a dense film or for a large molecule. At a metal, Y usually ends among several cations, of which M is only one and needn't be the nearest, so a film's different bonds can give much the same products. In a silicate X may have no second Si, so that the reaction there cuts no bridge between two Si. These reactions missed our thin check against measurements: the lowest energies of reaction were about 1.1 eV (530%) too low, the measured ones lay between our lowest and typical ones, and one of three orders was wrong. In small molecules all four functionals put such tops about 0.2 eV (15%) under CCSD(T)'s, so their agreement doesn't bound the error. A typical value is also unsure by about 0.2 eV (11 to 27%), from the choice of bonds. In films with a metal, a harder search moved values by up to 0.4 eV (about half their size), and a large molecule's typical ones by far more."], "members": [{"member": "hydrogenated amorphous silicon carbide (SiC:H) with 42% H", "note": "It's over 3 bonds.", "r²SCAN+rVV10": -1.24, "r²SCAN": -1.19, "rev-vdW-DF2": -1.22, "PBE0-D3(BJ)": -1.28}, {"member": "hydrogenated amorphous silicon carbonitride (SiCN:H) with 39% H", "note": "It's over 3 bonds.", "r²SCAN+rVV10": -1.23, "r²SCAN": -1.19, "rev-vdW-DF2": -1.19, "PBE0-D3(BJ)": -1.24}, {"member": "organosilicate glass (SiCOH) with one methyl group to each Si", "note": "It's over 3 bonds.", "r²SCAN+rVV10": -1.02, "r²SCAN": -0.99, "rev-vdW-DF2": -0.96, "PBE0-D3(BJ)": -1.01}, {"member": "organosilicate glass (SiCOH) with one methyl group to three Si", "note": "It's over 3 bonds.", "r²SCAN+rVV10": -0.92, "r²SCAN": -0.89, "rev-vdW-DF2": -0.86, "PBE0-D3(BJ)": -0.92}, {"member": "organosilicate glass (SiCOH) with two methyl groups to three Si", "note": "It's over 3 bonds.", "r²SCAN+rVV10": -0.98, "r²SCAN": -0.95, "rev-vdW-DF2": -0.9, "PBE0-D3(BJ)": -0.97}, {"member": "porous organosilicate glass (SiCOH) with two methyl groups to three Si", "note": "It's over 3 bonds.", "r²SCAN+rVV10": -0.99, "r²SCAN": -0.97, "rev-vdW-DF2": -0.92, "PBE0-D3(BJ)": -0.97}], "agreement": {"margin": 0.1, "all methods": {"on_each_member's_sign": {"agree": 6, "disagree": 0}, "on_each_pair's_order": {"agree": 8, "disagree": 0, "too_close_to_tell": 7}}, "r²SCAN against r²SCAN+rVV10": {"on_each_member's_sign": {"agree": 6, "disagree": 0}, "on_each_pair's_order": {"agree": 8, "disagree": 0, "too_close_to_tell": 7}, "mean_difference": 0.0333, "mean_absolute_difference_as_percent_of_the_mean_size": 3.1, "mean_absolute_difference_in_changes_between_members_as_percent_of_their_mean_size": 7.6}, "rev-vdW-DF2 against r²SCAN+rVV10": {"on_each_member's_sign": {"agree": 6, "disagree": 0}, "on_each_pair's_order": {"agree": 8, "disagree": 0, "too_close_to_tell": 7}, "mean_difference": 0.055, "mean_absolute_difference_as_percent_of_the_mean_size": 5.2, "mean_absolute_difference_in_changes_between_members_as_percent_of_their_mean_size": 16.4}, "PBE0-D3(BJ) against r²SCAN+rVV10": {"on_each_member's_sign": {"agree": 6, "disagree": 0}, "on_each_pair's_order": {"agree": 8, "disagree": 0, "too_close_to_tell": 7}, "mean_difference": -0.00167, "mean_absolute_difference_as_percent_of_the_mean_size": 1.4, "mean_absolute_difference_in_changes_between_members_as_percent_of_their_mean_size": 15.5}}}]}